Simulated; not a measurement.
{"material": "ZrIr₃ on Si(001)", "family": "metallic compounds on silicon and germanium", "design": {"semiconductor": "Si", "face": "(001)", "contact": "ZrIr3"}, "name": "ZrIr₃ on Si(001)", "semiconductor": "Si", "semiconductor_face": "(001)", "contact": "ZrIr3", "contact_structure": "relaxed from COD 1523584", "contact_space_group": "Pm-3m", "spin": "none, so any magnetic order is left out", "terminating_element": null, "segregated_element": null, "method": "Periodic cells of alternating semiconductor and contact, each with two interfaces and its own orientation of the contact, which takes the strain. The learned potential PET-MAD chose each cell's endings and arrangement. Our DFT code then relaxed all but the semiconductor's middle in r²SCAN (PAW, 480 eV). A barrier joins r²SCAN's Fermi level to the bulk's HSE06 band edges through the electrostatic potential in that middle, with spin–orbit coupling in the valence edge. It and the interface energy are means of the cell's two interfaces. The interface energy is against the bulk semiconductor and the strained contact, whose strain energy is the learned potential's, at the chemical potentials given, which are in the middle of any range that is left free, and against the pure element for any added atoms. That with no reservoir has each cell at the potentials that favour it least, of those that the two crystals allow. A relaxation has settled once its forces are under 0.12 eV/Å and the next step promises under 0.03 eV, or once they are under 0.35 eV/Å and two steps have gained under 0.03 eV.", "check_against_measurements": {"summary": "This method failed its comparison with measurements on such contacts. Against published barriers of 12 compound contacts on Si and Ge, half of them sputtered nitrides and most with one reading, it was 0.30 eV off (root mean square). The difference between two contacts was 0.36 eV off, which is worse than the 0.26 eV of predicting none, and had the right sign in only 7 of 18 pairs that differ by 0.2 eV or more. Three of the nitrides, including the worst miss, had an amorphous layer at the interface, which the calculation lacks, but it fails without them too. SiGe and interface energies are unchecked. So these values are this method's, and aren't known to be a real contact's.", "properties": {}}, "notes": ["every interface is clean and at 0 K; the search lets the outer 3 to 4 Å of each crystal mix, which for a reactive metal can take up most or all of the contact, as that may be only 11 Å thick", "the search is short and can miss the lowest arrangement, and the barriers have no image lowering or band bending", "the k-mesh is shifted to leave out the zone's centre, so states at a band's very edge aren't sampled; a negative barrier means that the Fermi level lies in the band, and its size is rough", "VASP supplied the band edges' small steps from the k-mesh to the true extrema, and the spin–orbit shift"], "caution": "Some of these results are doubtful; see the notes after them.", "electron_barrier_eV": 0.5, "hole_barrier_eV": 0.62, "hse06_band_gap_eV": 1.12, "interface_energy_J_per_m2": -0.01, "interface_energy_with_no_reservoir_J_per_m2": 0.31, "values_are": "means over the cells", "cells_without_a_result": 0, "barrier_standard_error_eV": 0.08, "barrier_standard_error_is": "from the 0.14 eV by which such a contact's cells usually scatter", "chemical_potentials_against_the_elements_eV": {"Si": 0.0, "Zr": -1.61, "Ir": -0.54}, "cells": [{"contact_face": "(100)", "contact_strains_percent": [-2.8, -2.8], "area_angstrom2": 74.0, "formula": "Ir53Si92Zr16", "electron_barrier_eV": 0.58, "hole_barrier_eV": 0.54, "interface_energy_J_per_m2": -0.2, "k_mesh": [4, 4, 1], "largest_force_eV_per_angstrom": 0.1, "relaxation_settled": true, "thickest_mixed_layer_angstrom": 3.5, "contact_atoms": 69, "contact_atoms_over_3.6_angstrom_from_the_semiconductors": 30, "structure_from_the_learned_potential": {"lattice_angstrom": [[3.846, 7.693, 0.0], [-7.693, 3.846, 0.0], [-1.82, 4.678, 37.958]], "species": ["Ir", "Ir", "Zr", "Ir", "Zr", "Zr", "Ir", "Zr", "Zr", "Ir", "Si", "Ir", "Si", "Si", "Ir", "Ir", "Ir", "Si", "Ir", "Si", "Ir", "Ir", "Ir", "Si", "Si", "Si", "Si", "Si", "Zr", "Ir", "Ir", "Si", "Si", "Si", "Si", "Si", "Si", "Si", "Si", "Si", "Si", "Si", "Si", "Si", "Si", "Si", "Si", "Si", "Si", "Si", "Si", "Si", "Si", "Si", "Si", "Si", "Si", "Si", "Si", "Si", "Si", "Si", "Si", "Si", "Si", "Si", "Si", "Si", "Si", "Si", "Si", "Si", "Si", "Si", "Si", "Si", "Si", "Si", "Si", "Si", "Si", "Si", "Si", "Si", "Si", "Si", "Si", "Si", "Si", "Si", "Si", "Si", "Si", "Si", "Si", "Si", "Si", "Si", "Si", "Si", "Si", "Ir", "Si", "Si", "Si", "Si", "Si", "Si", "Si", "Ir", "Ir", "Ir", "Ir", "Ir", "Ir", "Si", "Ir", "Si", "Si", "Si", "Si", "Zr", "Zr", "Zr", "Zr", "Ir", "Ir", "Zr", "Ir", "Ir", "Ir", "Ir", "Ir", "Ir", "Ir", "Ir", "Ir", "Ir", "Ir", "Ir", "Ir", "Zr", "Zr", "Zr", "Zr", "Zr", "Ir", "Ir", "Ir", "Ir", "Ir", "Ir", "Ir", "Ir", "Ir", "Ir", "Ir", "Ir", "Ir", "Ir", "Ir"], "cartesian_positions_angstrom": [[-4.523, 3.759, -15.047], [-1.415, 6.028, -15.035], [-7.222, 4.019, -15.063], [1.58, 8.356, -14.986], [1.509, 5.653, -15.097], [-1.893, 3.291, -15.002], [0.832, 3.037, -14.871], [-4.123, 6.62, -14.892], [-1.284, 8.771, -14.89], [-3.818, 9.158, -13.44], [-0.353, 4.677, -13.28], [0.089, 7.034, -13.028], [2.526, 7.289, -13.024], [-3.733, 4.493, -12.932], [-3.395, 2.058, -12.727], [-0.401, 1.716, -12.726], [-5.888, 3.373, -12.627], [2.045, 4.227, -12.603], [-2.608, 6.634, -12.479], [-1.775, 8.812, -12.011], [-5.405, 5.893, -11.938], [-1.768, 4.027, -11.522], [1.958, 6.326, -10.965], [-7.527, 3.876, -10.958], [-0.371, 5.837, -10.892], [0.571, 8.316, -10.728], [-0.353, 2.46, -10.396], [-3.923, 6.789, -10.339], [-4.425, 3.28, -10.242], [-1.721, 7.612, -9.859], [1.659, 3.818, -9.778], [-2.296, 5.214, -9.421], [-6.016, 5.34, -9.417], [-2.082, 1.851, -8.882], [2.716, 5.874, -8.785], [-2.594, 9.593, -8.657], [-5.746, 3.872, -7.536], [-1.976, 3.816, -7.545], [-1.893, 7.716, -7.463], [1.972, 7.679, -7.449], [1.885, 3.92, -7.485], [0.028, 7.682, -6.119], [-3.845, 3.862, -6.134], [-3.853, 7.643, -6.16], [-7.663, 3.873, -6.112], [-0.039, 3.86, -6.146], [0.0, 9.616, -4.76], [-3.846, 5.77, -4.76], [-3.846, 9.616, -4.76], [0.0, 1.923, -4.76], [0.0, 5.77, -4.76], [1.923, 5.77, -3.4], [-1.923, 1.923, -3.4], [-1.923, 5.77, -3.4], [-1.923, 9.616, -3.4], [-5.77, 5.77, -3.4], [1.923, 7.693, -2.04], [-1.923, 3.846, -2.04], [-1.923, 7.693, -2.04], [-5.77, 3.846, -2.04], [-5.77, 7.693, -2.04], [-3.846, 7.693, -0.68], [-7.693, 3.846, -0.68], [0.0, 3.846, -0.68], [0.0, 7.693, -0.68], [-3.846, 3.846, -0.68], [-3.846, 9.616, 0.68], [0.0, 1.923, 0.68], [0.0, 5.77, 0.68], [0.0, 9.616, 0.68], [-3.846, 5.77, 0.68], [-1.923, 5.77, 2.04], [-1.923, 9.616, 2.04], [-5.77, 5.77, 2.04], [1.923, 5.77, 2.04], [-1.923, 1.923, 2.04], [-1.923, 7.693, 3.4], [-5.77, 3.846, 3.4], [-5.77, 7.693, 3.4], [1.923, 7.693, 3.4], [-1.923, 3.846, 3.4], [0.0, 3.846, 4.76], [0.0, 7.693, 4.76], [-3.846, 3.846, 4.76], [-3.846, 7.693, 4.76], [-3.846, 11.539, 4.76], [-0.026, 5.758, 6.118], [0.0, 9.64, 6.166], [-3.868, 5.756, 6.11], [-3.815, 9.623, 6.12], [0.01, 1.922, 6.126], [1.928, 5.828, 7.419], [-1.972, 5.628, 7.468], [-5.765, 5.794, 7.491], [-1.888, 1.982, 7.502], [-1.927, 9.52, 7.545], [-5.715, 7.77, 8.763], [1.939, 7.733, 8.77], [-1.869, 7.527, 8.775], [-1.942, 3.832, 9.022], [-5.715, 4.467, 9.418], [-2.034, 9.822, 9.909], [-3.799, 7.738, 10.141], [0.052, 7.563, 10.133], [0.138, 4.138, 10.252], [-4.012, 11.21, 10.277], [-3.803, 3.151, 10.487], [-6.234, 5.894, 11.242], [-1.948, 5.145, 11.41], [-4.322, 9.366, 11.757], [0.201, 5.964, 11.878], [-0.305, 8.863, 12.094], [-3.937, 6.491, 12.211], [-0.284, 3.264, 12.491], [0.161, 0.454, 12.522], [-1.933, 1.521, 12.651], [-3.131, 3.697, 12.76], [-2.356, 9.871, 12.8], [-1.725, 7.16, 12.822], [1.837, 4.22, 12.851], [-5.239, 4.586, 13.066], [1.779, 7.214, 14.684], [-1.37, 4.96, 14.818], [-3.693, 7.998, 14.826], [0.892, 1.929, 14.984], [-3.21, 10.696, 14.939], [-1.755, 2.287, 14.919], [-4.398, 2.571, 15.032], [-4.082, 5.305, 14.974], [-0.956, 7.617, 14.961], [1.311, 4.571, 15.048], [-2.883, 3.824, 16.931], [-5.184, 6.886, 16.923], [0.182, 6.145, 16.914], [-2.144, 9.16, 16.932], [-0.609, 0.714, 16.868], [-0.235, 3.437, 16.95], [-2.498, 6.506, 16.901], [-4.81, 9.585, 16.865], [0.62, 8.782, 16.908], [-5.592, 4.182, 16.932], [-1.338, 5.01, 18.933], [-3.67, 8.045, 18.979], [1.733, 7.231, 18.928], [-4.454, 2.659, 18.927], [-6.731, 5.709, 18.916], [-1.746, 2.264, 18.953], [-4.046, 5.36, 18.952], [1.333, 4.571, 18.947], [-0.967, 7.667, 18.962], [-3.278, 10.72, 18.953], [-2.871, 3.819, 20.88], [-5.231, 6.871, 20.978], [0.194, 6.137, 21.037], [-2.1, 9.187, 20.996], [-0.595, 0.738, 20.941], [-0.21, 3.396, 20.901], [-2.498, 6.504, 21.006], [-4.82, 9.6, 21.003], [0.605, 8.783, 20.902], [-5.592, 4.208, 21.012]]}, "structure_relaxed_in_r2scan": {"lattice_angstrom": [[3.846, 7.693, 0.0], [-7.693, 3.846, 0.0], [-1.832, 4.654, 37.98]], "species": ["Ir", "Ir", "Zr", "Ir", "Zr", "Zr", "Ir", "Zr", "Zr", "Ir", "Si", "Ir", "Si", "Si", "Ir", "Ir", "Ir", "Si", "Ir", "Si", "Ir", "Ir", "Ir", "Si", "Si", "Si", "Si", "Si", "Zr", "Ir", "Ir", "Si", "Si", "Si", "Si", "Si", "Si", "Si", "Si", "Si", "Si", "Si", "Si", "Si", "Si", "Si", "Si", "Si", "Si", "Si", "Si", "Si", "Si", "Si", "Si", "Si", "Si", "Si", "Si", "Si", "Si", "Si", "Si", "Si", "Si", "Si", "Si", "Si", "Si", "Si", "Si", "Si", "Si", "Si", "Si", "Si", "Si", "Si", "Si", "Si", "Si", "Si", "Si", "Si", "Si", "Si", "Si", "Si", "Si", "Si", "Si", "Si", "Si", "Si", "Si", "Si", "Si", "Si", "Si", "Si", "Si", "Ir", "Si", "Si", "Si", "Si", "Si", "Si", "Si", "Ir", "Ir", "Ir", "Ir", "Ir", "Ir", "Si", "Ir", "Si", "Si", "Si", "Si", "Zr", "Zr", "Zr", "Zr", "Ir", "Ir", "Zr", "Ir", "Ir", "Ir", "Ir", "Ir", "Ir", "Ir", "Ir", "Ir", "Ir", "Ir", "Ir", "Ir", "Zr", "Zr", "Zr", "Zr", "Zr", "Ir", "Ir", "Ir", "Ir", "Ir", "Ir", "Ir", "Ir", "Ir", "Ir", "Ir", "Ir", "Ir", "Ir", "Ir"], "cartesian_positions_angstrom": [[-4.531, 3.776, -15.04], [-1.403, 6.049, -15.033], [-7.225, 4.056, -15.071], [1.579, 8.394, -14.945], [1.507, 5.681, -15.119], [-1.893, 3.334, -14.98], [0.836, 3.057, -14.832], [-4.111, 6.6, -14.912], [-1.241, 8.774, -14.914], [-3.808, 9.161, -13.441], [-0.355, 4.72, -13.281], [0.092, 7.044, -12.996], [2.536, 7.283, -13.015], [-3.772, 4.508, -12.927], [-3.391, 2.064, -12.692], [-0.448, 1.742, -12.711], [-5.916, 3.369, -12.623], [2.061, 4.202, -12.664], [-2.608, 6.629, -12.496], [-1.78, 8.8, -12.038], [-5.462, 5.896, -11.91], [-1.774, 4.032, -11.55], [1.966, 6.302, -10.956], [-7.527, 3.931, -10.95], [-0.371, 5.822, -10.868], [0.556, 8.286, -10.717], [-0.373, 2.502, -10.377], [-3.925, 6.753, -10.338], [-4.479, 3.237, -10.268], [-1.741, 7.604, -9.861], [1.688, 3.821, -9.746], [-2.328, 5.178, -9.445], [-6.029, 5.343, -9.412], [-2.092, 1.862, -8.87], [2.741, 5.884, -8.785], [-2.586, 9.581, -8.634], [-5.746, 3.875, -7.517], [-1.974, 3.826, -7.542], [-1.867, 7.726, -7.452], [1.964, 7.68, -7.45], [1.897, 3.953, -7.453], [0.036, 7.677, -6.109], [-3.837, 3.861, -6.128], [-3.829, 7.644, -6.154], [-7.67, 3.873, -6.111], [-0.042, 3.858, -6.141], [0.0, 9.616, -4.76], [-3.846, 5.77, -4.76], [-3.846, 9.616, -4.76], [0.0, 1.923, -4.76], [0.0, 5.77, -4.76], [1.923, 5.77, -3.4], [-1.923, 1.923, -3.4], [-1.923, 5.77, -3.4], [-1.923, 9.616, -3.4], [-5.77, 5.77, -3.4], [1.923, 7.693, -2.04], [-1.923, 3.846, -2.04], [-1.923, 7.693, -2.04], [-5.77, 3.846, -2.04], [-5.77, 7.693, -2.04], [-3.846, 7.693, -0.68], [-7.693, 3.846, -0.68], [0.0, 3.846, -0.68], [0.0, 7.693, -0.68], [-3.846, 3.846, -0.68], [-3.846, 9.616, 0.68], [0.0, 1.923, 0.68], [0.0, 5.77, 0.68], [0.0, 9.616, 0.68], [-3.846, 5.77, 0.68], [-1.923, 5.77, 2.04], [-1.923, 9.616, 2.04], [-5.77, 5.77, 2.04], [1.923, 5.77, 2.04], [-1.923, 1.923, 2.04], [-1.923, 7.693, 3.4], [-5.77, 3.846, 3.4], [-5.77, 7.693, 3.4], [1.923, 7.693, 3.4], [-1.923, 3.846, 3.4], [0.0, 3.846, 4.76], [0.0, 7.693, 4.76], [-3.846, 3.846, 4.76], [-3.846, 7.693, 4.76], [-3.846, 11.539, 4.76], [-0.029, 5.758, 6.121], [-0.004, 9.642, 6.163], [-3.87, 5.76, 6.098], [-3.815, 9.621, 6.122], [0.007, 1.92, 6.119], [1.928, 5.81, 7.42], [-1.985, 5.62, 7.465], [-5.764, 5.788, 7.473], [-1.891, 1.963, 7.49], [-1.924, 9.525, 7.528], [-5.732, 7.751, 8.766], [1.954, 7.716, 8.77], [-1.87, 7.539, 8.755], [-1.959, 3.811, 9.005], [-5.657, 4.445, 9.381], [-2.068, 9.826, 9.896], [-3.813, 7.744, 10.113], [0.052, 7.528, 10.098], [0.097, 4.103, 10.235], [-3.996, 11.211, 10.28], [-3.811, 3.164, 10.456], [-6.254, 5.881, 11.212], [-1.913, 5.125, 11.457], [-4.241, 9.347, 11.783], [0.203, 5.965, 11.881], [-0.252, 8.854, 12.027], [-3.89, 6.458, 12.156], [-0.228, 3.294, 12.515], [0.154, 0.451, 12.513], [-1.905, 1.553, 12.674], [-3.144, 3.697, 12.756], [-2.282, 9.89, 12.805], [-1.704, 7.192, 12.812], [1.899, 4.202, 12.84], [-5.245, 4.601, 13.045], [1.766, 7.241, 14.716], [-1.388, 4.986, 14.827], [-3.695, 8.004, 14.834], [0.889, 1.913, 14.984], [-3.227, 10.698, 14.903], [-1.763, 2.316, 14.927], [-4.409, 2.59, 15.032], [-4.089, 5.313, 14.943], [-0.958, 7.642, 14.939], [1.285, 4.564, 14.998], [-2.899, 3.836, 16.929], [-5.192, 6.892, 16.914], [0.175, 6.142, 16.908], [-2.144, 9.167, 16.935], [-0.609, 0.715, 16.87], [-0.234, 3.44, 16.942], [-2.511, 6.511, 16.903], [-4.83, 9.591, 16.843], [0.602, 8.798, 16.91], [-5.607, 4.183, 16.938], [-1.346, 5.007, 18.939], [-3.672, 8.054, 18.967], [1.724, 7.234, 18.93], [-4.453, 2.654, 18.934], [-6.74, 5.72, 18.932], [-1.744, 2.271, 18.954], [-4.062, 5.368, 18.959], [1.33, 4.576, 18.952], [-0.972, 7.659, 18.972], [-3.286, 10.726, 18.961], [-2.87, 3.824, 20.896], [-5.225, 6.887, 20.993], [0.186, 6.136, 21.05], [-2.112, 9.189, 21.006], [-0.614, 0.743, 20.958], [-0.23, 3.393, 20.926], [-2.513, 6.522, 21.028], [-4.82, 9.595, 21.022], [0.597, 8.79, 20.916], [-5.59, 4.201, 21.017]]}}, {"contact_face": "(110)", "contact_strains_percent": [3.1, -2.8], "area_angstrom2": 88.8, "formula": "Ir54Si96Zr21", "electron_barrier_eV": 0.41, "hole_barrier_eV": 0.71, "interface_energy_J_per_m2": -0.03, "rough_electron_barriers_at_the_semiconductors_upper_and_lower_faces_from_the_field_in_its_middle_eV": [0.55, 0.27], "depth_of_the_deepest_atom_whose_bonding_differs_from_the_bulks_angstrom": 5.3, "k_mesh": [4, 2, 1], "largest_force_eV_per_angstrom": 0.105, "relaxation_settled": true, "thickest_mixed_layer_angstrom": 2.3, "contact_atoms": 75, "contact_atoms_over_3.6_angstrom_from_the_semiconductors": 42, "structure_from_the_learned_potential": {"lattice_angstrom": [[7.693, 0.0, 0.0], [0.0, 11.539, 0.0], [-0.022, 1.762, 34.241]], "species": ["Zr", "Zr", "Zr", "Zr", "Ir", "Ir", "Ir", "Ir", "Ir", "Ir", "Ir", "Ir", "Ir", "Ir", "Ir", "Ir", "Zr", "Zr", "Zr", "Zr", "Ir", "Ir", "Ir", "Ir", "Si", "Si", "Si", "Si", "Si", "Si", "Zr", "Si", "Si", "Si", "Si", "Ir", "Si", "Si", "Si", "Si", "Si", "Si", "Si", "Si", "Si", "Si", "Si", "Si", "Si", "Si", "Si", "Si", "Si", "Si", "Si", "Si", "Si", "Si", "Si", "Si", "Si", "Si", "Si", "Si", "Si", "Si", "Si", "Si", "Si", "Si", "Si", "Si", "Si", "Si", "Si", "Si", "Si", "Si", "Si", "Si", "Si", "Si", "Si", "Si", "Si", "Si", "Si", "Si", "Si", "Si", "Si", "Si", "Si", "Si", "Si", "Si", "Si", "Si", "Si", "Si", "Si", "Si", "Si", "Si", "Si", "Si", "Si", "Si", "Si", "Si", "Si", "Si", "Ir", "Si", "Si", "Si", "Si", "Si", "Si", "Si", "Si", "Si", "Si", "Ir", "Ir", "Ir", "Ir", "Zr", "Zr", "Zr", "Zr", "Ir", "Ir", "Ir", "Ir", "Ir", "Ir", "Ir", "Ir", "Ir", "Ir", "Ir", "Ir", "Zr", "Zr", "Zr", "Zr", "Ir", "Ir", "Ir", "Ir", "Ir", "Ir", "Ir", "Ir", "Zr", "Zr", "Zr", "Zr", "Ir", "Ir", "Ir", "Ir", "Ir", "Ir", "Ir", "Ir", "Ir", "Ir", "Ir", "Ir"], "cartesian_positions_angstrom": [[5.755, 2.059, -14.37], [1.97, 2.059, -14.372], [5.772, 7.832, -14.365], [1.951, 7.831, -14.364], [5.792, 4.942, -14.356], [1.935, 4.943, -14.357], [5.764, 10.702, -14.306], [1.963, 10.7, -14.308], [7.712, 0.498, -13.052], [7.708, 3.482, -12.984], [3.862, 3.539, -12.947], [3.863, 6.328, -12.97], [7.708, 6.337, -12.934], [3.863, 9.354, -12.913], [7.708, 9.296, -12.898], [3.86, 0.624, -12.839], [5.824, 4.921, -11.634], [1.9, 4.923, -11.637], [5.826, 10.759, -11.533], [1.896, 10.753, -11.532], [5.768, 7.806, -11.506], [1.957, 7.805, -11.506], [5.48, 2.228, -11.12], [2.225, 2.225, -11.124], [7.697, 1.866, -11.23], [3.862, 8.912, -10.525], [7.708, 8.981, -10.45], [3.861, 6.506, -10.453], [7.706, 6.587, -10.418], [3.855, 0.829, -10.304], [3.851, 3.849, -9.372], [1.874, 5.846, -8.918], [5.842, 5.843, -8.915], [6.422, 2.081, -8.895], [1.284, 2.078, -8.898], [3.859, 10.593, -8.89], [1.678, 9.614, -8.779], [6.039, 9.612, -8.78], [1.838, 0.144, -7.586], [5.859, 0.145, -7.587], [5.851, 3.909, -7.467], [1.845, 3.909, -7.47], [1.907, 7.686, -7.459], [5.791, 7.686, -7.46], [3.847, 0.002, -6.208], [3.847, 3.839, -6.151], [3.85, 7.697, -6.126], [0.002, -0.012, -6.096], [0.002, 3.87, -6.052], [0.002, 7.67, -6.096], [3.846, 1.923, -4.76], [3.846, 5.77, -4.76], [3.846, 9.616, -4.76], [0.0, 1.923, -4.76], [0.0, 5.77, -4.76], [0.0, 9.616, -4.76], [5.77, 9.616, -3.4], [5.77, 1.923, -3.4], [5.77, 5.77, -3.4], [1.923, 9.616, -3.4], [1.923, 1.923, -3.4], [1.923, 5.77, -3.4], [5.77, 11.539, -2.04], [5.77, 3.846, -2.04], [5.77, 7.693, -2.04], [1.923, 11.539, -2.04], [1.923, 3.846, -2.04], [1.923, 7.693, -2.04], [0.0, 7.693, -0.68], [0.0, 0.0, -0.68], [0.0, 3.846, -0.68], [3.846, 7.693, -0.68], [3.846, 0.0, -0.68], [3.846, 3.846, -0.68], [0.0, 9.616, 0.68], [0.0, 1.923, 0.68], [0.0, 5.77, 0.68], [3.846, 9.616, 0.68], [3.846, 1.923, 0.68], [3.846, 5.77, 0.68], [1.923, 5.77, 2.04], [1.923, 9.616, 2.04], [1.923, 1.923, 2.04], [5.77, 5.77, 2.04], [5.77, 9.616, 2.04], [5.77, 1.923, 2.04], [1.923, 7.693, 3.4], [1.923, 11.539, 3.4], [1.923, 3.846, 3.4], [5.77, 7.693, 3.4], [5.77, 11.539, 3.4], [5.77, 3.846, 3.4], [3.846, 3.846, 4.76], [3.846, 7.693, 4.76], [3.846, 0.0, 4.76], [0.0, 3.846, 4.76], [0.0, 7.693, 4.76], [0.0, 0.0, 4.76], [3.849, 5.754, 6.19], [3.842, 9.623, 6.11], [3.845, 1.921, 6.198], [7.693, 5.8, 6.102], [7.688, 9.593, 6.072], [7.69, 1.913, 6.09], [5.79, 9.611, 7.429], [1.893, 9.612, 7.429], [1.871, 5.807, 7.518], [5.824, 5.805, 7.522], [1.84, 2.06, 7.576], [5.848, 2.06, 7.581], [6.075, -0.014, 8.744], [1.615, -0.012, 8.747], [3.846, 0.873, 8.856], [1.904, 7.762, 8.866], [5.791, 7.761, 8.867], [1.321, 3.982, 8.923], [6.376, 3.982, 8.93], [3.852, 2.69, 10.21], [3.845, 8.328, 10.315], [7.691, 8.36, 10.344], [7.689, 10.777, 10.425], [3.843, 10.714, 10.482], [7.699, 3.673, 11.148], [2.21, 3.917, 11.182], [5.492, 3.909, 11.194], [1.93, 9.605, 11.469], [5.756, 9.604, 11.47], [1.902, 1.01, 11.484], [5.784, 1.004, 11.487], [1.936, 6.61, 11.477], [5.75, 6.607, 11.478], [7.689, 8.041, 12.804], [3.843, 8.039, 12.82], [7.69, 11.092, 12.848], [3.843, 2.389, 12.853], [3.842, 11.128, 12.872], [7.691, 5.269, 12.916], [3.842, 5.265, 12.942], [7.686, 2.284, 12.988], [1.928, 0.924, 14.26], [5.757, 0.922, 14.263], [5.774, 6.704, 14.252], [1.914, 6.704, 14.252], [1.922, 9.579, 14.276], [5.76, 9.58, 14.276], [1.934, 3.821, 14.33], [5.75, 3.823, 14.332], [3.841, 11.027, 15.679], [3.841, 5.266, 15.702], [7.688, 11.022, 15.665], [7.689, 5.252, 15.699], [3.842, 8.148, 15.655], [3.842, 2.369, 15.695], [7.688, 8.155, 15.655], [7.688, 2.395, 15.718], [1.91, 6.717, 17.077], [1.911, 0.923, 17.09], [5.77, 6.717, 17.077], [5.77, 0.923, 17.091], [1.916, 9.59, 17.078], [1.927, 3.818, 17.098], [5.77, 9.59, 17.078], [5.759, 3.818, 17.099], [3.84, 8.143, 18.479], [3.841, 2.365, 18.502], [7.687, 8.156, 18.498], [7.688, 2.395, 18.474], [3.841, 5.266, 18.5], [3.84, 11.031, 18.488], [7.688, 5.248, 18.48], [7.688, 11.03, 18.515]]}, "structure_relaxed_in_r2scan": {"lattice_angstrom": [[7.693, 0.0, 0.0], [0.0, 11.539, 0.0], [-0.008, 1.789, 34.197]], "species": ["Zr", "Zr", "Zr", "Zr", "Ir", "Ir", "Ir", "Ir", "Ir", "Ir", "Ir", "Ir", "Ir", "Ir", "Ir", "Ir", "Zr", "Zr", "Zr", "Zr", "Ir", "Ir", "Ir", "Ir", "Si", "Si", "Si", "Si", "Si", "Si", "Zr", "Si", "Si", "Si", "Si", "Ir", "Si", "Si", "Si", "Si", "Si", "Si", "Si", "Si", "Si", "Si", "Si", "Si", "Si", "Si", "Si", "Si", "Si", "Si", "Si", "Si", "Si", "Si", "Si", "Si", "Si", "Si", "Si", "Si", "Si", "Si", "Si", "Si", "Si", "Si", "Si", "Si", "Si", "Si", "Si", "Si", "Si", "Si", "Si", "Si", "Si", "Si", "Si", "Si", "Si", "Si", "Si", "Si", "Si", "Si", "Si", "Si", "Si", "Si", "Si", "Si", "Si", "Si", "Si", "Si", "Si", "Si", "Si", "Si", "Si", "Si", "Si", "Si", "Si", "Si", "Si", "Si", "Ir", "Si", "Si", "Si", "Si", "Si", "Si", "Si", "Si", "Si", "Si", "Ir", "Ir", "Ir", "Ir", "Zr", "Zr", "Zr", "Zr", "Ir", "Ir", "Ir", "Ir", "Ir", "Ir", "Ir", "Ir", "Ir", "Ir", "Ir", "Ir", "Zr", "Zr", "Zr", "Zr", "Ir", "Ir", "Ir", "Ir", "Ir", "Ir", "Ir", "Ir", "Zr", "Zr", "Zr", "Zr", "Ir", "Ir", "Ir", "Ir", "Ir", "Ir", "Ir", "Ir", "Ir", "Ir", "Ir", "Ir"], "cartesian_positions_angstrom": [[5.744, 2.179, -14.352], [1.959, 2.18, -14.352], [5.77, 7.942, -14.35], [1.932, 7.942, -14.35], [5.776, 5.055, -14.346], [1.927, 5.056, -14.347], [5.753, 10.821, -14.265], [1.951, 10.819, -14.267], [7.7, 0.593, -13.033], [7.697, 3.588, -12.956], [3.851, 3.638, -12.913], [3.852, 6.474, -12.941], [7.697, 6.461, -12.903], [3.852, 9.442, -12.862], [7.698, 9.396, -12.839], [3.851, 0.723, -12.814], [5.795, 5.02, -11.633], [1.907, 5.019, -11.634], [5.81, 10.88, -11.488], [1.892, 10.876, -11.487], [5.77, 7.899, -11.425], [1.932, 7.897, -11.431], [5.498, 2.337, -11.119], [2.194, 2.334, -11.123], [7.692, 1.944, -11.212], [3.85, 9.01, -10.5], [7.699, 9.086, -10.398], [3.85, 6.587, -10.431], [7.698, 6.648, -10.41], [3.848, 0.954, -10.306], [3.848, 3.892, -9.398], [1.864, 5.869, -8.907], [5.834, 5.866, -8.907], [6.444, 2.122, -8.905], [1.252, 2.122, -8.908], [3.851, 10.699, -8.872], [1.736, 9.61, -8.791], [5.96, 9.6, -8.798], [1.839, 0.184, -7.615], [5.854, 0.182, -7.618], [5.842, 3.927, -7.443], [1.851, 3.928, -7.444], [1.896, 7.694, -7.449], [5.8, 7.691, -7.449], [3.848, 0.006, -6.221], [3.846, 3.834, -6.135], [3.848, 7.698, -6.121], [-0.001, -0.018, -6.123], [0.001, 3.87, -6.045], [0.001, 7.678, -6.084], [3.846, 1.923, -4.76], [3.846, 5.77, -4.76], [3.846, 9.616, -4.76], [0.0, 1.923, -4.76], [0.0, 5.77, -4.76], [0.0, 9.616, -4.76], [5.77, 9.616, -3.4], [5.77, 1.923, -3.4], [5.77, 5.77, -3.4], [1.923, 9.616, -3.4], [1.923, 1.923, -3.4], [1.923, 5.77, -3.4], [5.77, 11.539, -2.04], [5.77, 3.846, -2.04], [5.77, 7.693, -2.04], [1.923, 11.539, -2.04], [1.923, 3.846, -2.04], [1.923, 7.693, -2.04], [0.0, 7.693, -0.68], [0.0, 0.0, -0.68], [0.0, 3.846, -0.68], [3.846, 7.693, -0.68], [3.846, 0.0, -0.68], [3.846, 3.846, -0.68], [0.0, 9.616, 0.68], [0.0, 1.923, 0.68], [0.0, 5.77, 0.68], [3.846, 9.616, 0.68], [3.846, 1.923, 0.68], [3.846, 5.77, 0.68], [1.923, 5.77, 2.04], [1.923, 9.616, 2.04], [1.923, 1.923, 2.04], [5.77, 5.77, 2.04], [5.77, 9.616, 2.04], [5.77, 1.923, 2.04], [1.923, 7.693, 3.4], [1.923, 11.539, 3.4], [1.923, 3.846, 3.4], [5.77, 7.693, 3.4], [5.77, 11.539, 3.4], [5.77, 3.846, 3.4], [3.846, 3.846, 4.76], [3.846, 7.693, 4.76], [3.846, 0.0, 4.76], [0.0, 3.846, 4.76], [0.0, 7.693, 4.76], [0.0, 0.0, 4.76], [3.846, 5.756, 6.169], [3.845, 9.622, 6.105], [3.847, 1.924, 6.218], [7.693, 5.797, 6.08], [7.692, 9.6, 6.071], [7.693, 1.908, 6.108], [5.794, 9.617, 7.428], [1.896, 9.617, 7.429], [1.867, 5.828, 7.489], [5.826, 5.827, 7.49], [1.834, 2.102, 7.608], [5.86, 2.103, 7.609], [5.999, -0.009, 8.753], [1.692, -0.011, 8.755], [3.845, 1.003, 8.827], [1.903, 7.775, 8.865], [5.787, 7.775, 8.865], [1.29, 4.038, 8.914], [6.405, 4.037, 8.918], [3.85, 2.845, 10.187], [3.845, 8.438, 10.296], [7.69, 8.466, 10.323], [7.69, 10.896, 10.377], [3.844, 10.805, 10.436], [7.698, 3.825, 11.082], [2.195, 4.035, 11.192], [5.506, 4.028, 11.201], [1.92, 9.74, 11.44], [5.767, 9.738, 11.441], [1.917, 1.142, 11.452], [5.769, 1.136, 11.453], [1.946, 6.744, 11.472], [5.742, 6.742, 11.472], [7.69, 8.195, 12.765], [3.844, 8.202, 12.791], [7.69, 11.232, 12.799], [3.844, 2.521, 12.828], [3.843, 11.25, 12.816], [7.691, 5.402, 12.874], [3.844, 5.391, 12.892], [7.687, 2.449, 12.938], [1.923, 1.074, 14.22], [5.762, 1.072, 14.221], [5.769, 6.845, 14.227], [1.919, 6.845, 14.227], [1.918, 9.724, 14.262], [5.768, 9.724, 14.262], [1.934, 3.964, 14.309], [5.753, 3.966, 14.31], [3.844, 11.186, 15.664], [3.843, 5.41, 15.682], [7.69, 11.172, 15.662], [7.69, 5.411, 15.684], [3.844, 8.294, 15.647], [3.843, 2.503, 15.672], [7.69, 8.284, 15.642], [7.69, 2.518, 15.7], [1.919, 6.858, 17.048], [1.919, 1.068, 17.074], [5.768, 6.858, 17.048], [5.767, 1.068, 17.075], [1.917, 9.741, 17.057], [1.921, 3.951, 17.071], [5.77, 9.741, 17.057], [5.766, 3.951, 17.071], [3.844, 8.288, 18.442], [3.843, 2.511, 18.477], [7.69, 8.29, 18.453], [7.69, 2.526, 18.44], [3.843, 5.405, 18.452], [3.843, 11.176, 18.463], [7.69, 5.409, 18.44], [7.69, 11.168, 18.471]]}}, {"contact_face": "(110)", "contact_strains_percent": [3.1, -2.8], "area_angstrom2": 88.8, "formula": "Ir55Si94Zr20", "electron_barrier_eV": 0.51, "hole_barrier_eV": 0.61, "interface_energy_J_per_m2": 0.2, "depth_of_the_deepest_atom_whose_bonding_differs_from_the_bulks_angstrom": 5.4, "k_mesh": [6, 2, 1], "largest_force_eV_per_angstrom": 0.105, "relaxation_settled": true, "thickest_mixed_layer_angstrom": 1.9, "contact_atoms": 75, "contact_atoms_over_3.6_angstrom_from_the_semiconductors": 38, "structure_from_the_learned_potential": {"lattice_angstrom": [[3.846, 3.846, 0.0], [-11.539, 11.539, 0.0], [-0.692, 3.336, 34.074]], "species": ["Zr", "Zr", "Zr", "Zr", "Ir", "Ir", "Ir", "Ir", "Ir", "Ir", "Ir", "Ir", "Ir", "Ir", "Ir", "Ir", "Zr", "Zr", "Zr", "Ir", "Zr", "Ir", "Ir", "Ir", "Si", "Si", "Si", "Si", "Ir", "Si", "Si", "Si", "Si", "Si", "Ir", "Si", "Si", "Si", "Si", "Si", "Si", "Si", "Si", "Si", "Si", "Si", "Si", "Si", "Si", "Si", "Si", "Si", "Si", "Si", "Si", "Si", "Si", "Si", "Si", "Si", "Si", "Si", "Si", "Si", "Si", "Si", "Si", "Si", "Si", "Si", "Si", "Si", "Si", "Si", "Si", "Si", "Si", "Si", "Si", "Si", "Si", "Si", "Si", "Si", "Si", "Si", "Si", "Si", "Si", "Si", "Si", "Si", "Si", "Si", "Si", "Si", "Si", "Si", "Si", "Si", "Si", "Si", "Si", "Si", "Si", "Si", "Si", "Si", "Si", "Si", "Si", "Si", "Si", "Si", "Ir", "Si", "Ir", "Si", "Si", "Ir", "Si", "Si", "Si", "Ir", "Ir", "Zr", "Zr", "Zr", "Zr", "Ir", "Ir", "Ir", "Ir", "Ir", "Ir", "Ir", "Ir", "Ir", "Ir", "Ir", "Zr", "Ir", "Zr", "Zr", "Zr", "Ir", "Ir", "Ir", "Ir", "Ir", "Ir", "Ir", "Ir", "Zr", "Zr", "Zr", "Zr", "Ir", "Ir", "Ir", "Ir", "Ir", "Ir", "Ir", "Ir", "Ir", "Ir", "Ir", "Ir"], "cartesian_positions_angstrom": [[-4.898, 7.848, -14.211], [-7.837, 10.762, -14.196], [0.856, 2.073, -14.17], [-2.038, 5.005, -14.15], [-2.996, 9.786, -14.165], [-5.891, 12.676, -14.151], [-0.1, 6.906, -14.115], [2.767, 4.015, -14.092], [-7.339, 8.328, -12.816], [-5.452, 10.245, -12.816], [-1.572, 2.544, -12.764], [-4.447, 5.467, -12.748], [-2.487, 7.404, -12.738], [-8.259, 13.197, -12.764], [0.36, 4.456, -12.716], [-10.213, 11.247, -12.722], [-3.012, 9.874, -11.463], [-0.098, 6.854, -11.416], [-5.913, 12.509, -11.434], [-4.854, 7.942, -11.351], [2.753, 4.014, -11.359], [-7.874, 10.632, -11.23], [-2.062, 5.004, -11.2], [0.824, 2.081, -11.195], [-8.596, 12.681, -10.501], [-6.883, 8.7, -10.44], [-1.165, 2.984, -10.455], [-4.198, 5.809, -10.357], [-2.513, 7.431, -9.832], [-4.479, 8.982, -9.191], [-8.957, 9.827, -9.085], [-1.193, 5.565, -8.986], [1.561, 1.98, -8.891], [1.303, 5.793, -8.753], [-3.931, 11.25, -8.678], [-2.008, 9.593, -8.647], [-9.618, 11.552, -7.574], [-5.659, 7.792, -7.504], [1.883, 3.86, -7.531], [-1.897, 3.845, -7.462], [-5.838, 11.904, -7.532], [-1.974, 7.61, -7.442], [-7.709, 7.716, -6.133], [-7.726, 11.572, -6.167], [-3.846, 3.868, -6.141], [-3.835, 7.67, -6.048], [-11.541, 11.52, -6.174], [0.006, 3.82, -6.095], [-7.693, 9.616, -4.76], [-7.693, 13.462, -4.76], [-3.846, 5.77, -4.76], [-3.846, 9.616, -4.76], [0.0, 1.923, -4.76], [0.0, 5.77, -4.76], [-5.77, 5.77, -3.4], [-5.77, 9.616, -3.4], [-1.923, 1.923, -3.4], [-1.923, 5.77, -3.4], [-9.616, 9.616, -3.4], [-9.616, 13.462, -3.4], [-5.77, 7.693, -2.04], [-5.77, 11.539, -2.04], [-1.923, 3.846, -2.04], [-1.923, 7.693, -2.04], [-9.616, 11.539, -2.04], [1.923, 3.846, -2.04], [-3.846, 3.846, -0.68], [-3.846, 7.693, -0.68], [-11.539, 11.539, -0.68], [0.0, 3.846, -0.68], [-7.693, 7.693, -0.68], [-7.693, 11.539, -0.68], [-3.846, 5.77, 0.68], [-3.846, 9.616, 0.68], [0.0, 1.923, 0.68], [0.0, 5.77, 0.68], [-7.693, 9.616, 0.68], [-7.693, 13.462, 0.68], [-1.923, 1.923, 2.04], [-1.923, 5.77, 2.04], [-9.616, 9.616, 2.04], [-9.616, 13.462, 2.04], [-5.77, 5.77, 2.04], [-5.77, 9.616, 2.04], [-1.923, 3.846, 3.4], [-1.923, 7.693, 3.4], [-9.616, 11.539, 3.4], [1.923, 3.846, 3.4], [-5.77, 7.693, 3.4], [-5.77, 11.539, 3.4], [-11.539, 11.539, 4.76], [0.0, 3.846, 4.76], [-7.693, 7.693, 4.76], [-7.693, 11.539, 4.76], [-3.846, 3.846, 4.76], [-3.846, 7.693, 4.76], [0.05, 1.91, 6.067], [-0.039, 5.764, 6.156], [-7.754, 9.612, 6.111], [-7.612, 13.478, 6.092], [-3.839, 5.77, 6.112], [-3.856, 9.62, 6.222], [1.994, 1.944, 7.354], [-5.771, 13.406, 7.561], [-5.915, 9.711, 7.516], [-1.866, 1.986, 7.42], [-1.827, 9.534, 7.561], [-1.989, 5.776, 7.608], [2.06, 3.862, 8.687], [-5.932, 7.701, 8.777], [-2.214, 3.78, 8.879], [-6.53, 11.529, 9.035], [-1.846, 7.652, 9.094], [-8.919, 12.092, 9.158], [0.014, 5.773, 9.357], [0.029, 3.114, 9.624], [-9.589, 9.922, 9.903], [-3.358, 10.624, 10.49], [-4.894, 8.882, 10.516], [2.318, 2.81, 10.808], [-0.996, 6.618, 11.253], [-7.461, 12.937, 11.269], [0.917, 4.735, 11.327], [-5.584, 11.193, 11.264], [-2.689, 8.348, 11.295], [-4.515, 6.297, 11.578], [-10.581, 12.042, 11.57], [-7.549, 9.39, 11.577], [-1.861, 3.584, 11.602], [-3.142, 10.748, 12.874], [-5.097, 8.77, 12.895], [2.537, 4.977, 12.946], [0.539, 3.005, 12.964], [-6.001, 13.589, 12.981], [-2.294, 5.923, 13.029], [-0.326, 7.906, 13.053], [-8.002, 11.606, 13.054], [-4.678, 6.448, 14.326], [-10.412, 12.13, 14.297], [-7.454, 9.224, 14.332], [-8.521, 14.086, 14.276], [-1.793, 3.514, 14.349], [-5.554, 11.169, 14.351], [0.14, 5.428, 14.371], [-2.744, 8.362, 14.389], [-2.253, 5.924, 15.769], [-5.112, 8.799, 15.764], [-7.996, 11.68, 15.748], [0.634, 3.015, 15.721], [-0.337, 7.835, 15.796], [-3.191, 10.723, 15.762], [-6.091, 13.584, 15.719], [2.553, 4.934, 15.72], [-4.643, 6.385, 17.151], [-7.544, 9.285, 17.126], [-10.423, 12.152, 17.118], [-1.774, 3.509, 17.15], [-2.724, 8.311, 17.158], [-5.61, 11.199, 17.118], [-8.5, 14.078, 17.08], [0.154, 5.424, 17.123], [-0.311, 7.834, 18.579], [-3.195, 10.719, 18.54], [-6.098, 13.614, 18.52], [2.551, 4.937, 18.493], [-2.239, 5.915, 18.531], [-5.127, 8.788, 18.522], [-8.017, 11.683, 18.499], [0.62, 3.012, 18.533]]}, "structure_relaxed_in_r2scan": {"lattice_angstrom": [[3.846, 3.846, 0.0], [-11.539, 11.539, 0.0], [-0.777, 3.448, 34.052]], "species": ["Zr", "Zr", "Zr", "Zr", "Ir", "Ir", "Ir", "Ir", "Ir", "Ir", "Ir", "Ir", "Ir", "Ir", "Ir", "Ir", "Zr", "Zr", "Zr", "Ir", "Zr", "Ir", "Ir", "Ir", "Si", "Si", "Si", "Si", "Ir", "Si", "Si", "Si", "Si", "Si", "Ir", "Si", "Si", "Si", "Si", "Si", "Si", "Si", "Si", "Si", "Si", "Si", "Si", "Si", "Si", "Si", "Si", "Si", "Si", "Si", "Si", "Si", "Si", "Si", "Si", "Si", "Si", "Si", "Si", "Si", "Si", "Si", "Si", "Si", "Si", "Si", "Si", "Si", "Si", "Si", "Si", "Si", "Si", "Si", "Si", "Si", "Si", "Si", "Si", "Si", "Si", "Si", "Si", "Si", "Si", "Si", "Si", "Si", "Si", "Si", "Si", "Si", "Si", "Si", "Si", "Si", "Si", "Si", "Si", "Si", "Si", "Si", "Si", "Si", "Si", "Si", "Si", "Si", "Si", "Si", "Ir", "Si", "Ir", "Si", "Si", "Ir", "Si", "Si", "Si", "Ir", "Ir", "Zr", "Zr", "Zr", "Zr", "Ir", "Ir", "Ir", "Ir", "Ir", "Ir", "Ir", "Ir", "Ir", "Ir", "Ir", "Zr", "Ir", "Zr", "Zr", "Zr", "Ir", "Ir", "Ir", "Ir", "Ir", "Ir", "Ir", "Ir", "Zr", "Zr", "Zr", "Zr", "Ir", "Ir", "Ir", "Ir", "Ir", "Ir", "Ir", "Ir", "Ir", "Ir", "Ir", "Ir"], "cartesian_positions_angstrom": [[-4.817, 7.75, -14.135], [-7.767, 10.676, -14.068], [0.947, 1.966, -14.067], [-1.953, 4.918, -14.075], [-2.917, 9.696, -14.08], [-5.821, 12.576, -14.031], [-0.018, 6.825, -14.034], [2.841, 3.91, -13.988], [-7.26, 8.242, -12.724], [-5.369, 10.13, -12.739], [-1.492, 2.472, -12.692], [-4.37, 5.38, -12.664], [-2.413, 7.311, -12.65], [-8.182, 13.076, -12.604], [0.444, 4.382, -12.634], [-10.156, 11.142, -12.623], [-2.959, 9.785, -11.377], [-0.003, 6.769, -11.343], [-5.755, 12.278, -11.294], [-4.808, 7.843, -11.287], [2.831, 3.968, -11.29], [-7.903, 10.584, -11.05], [-1.981, 4.942, -11.149], [0.947, 1.973, -11.119], [-8.312, 12.758, -10.259], [-6.849, 8.642, -10.352], [-1.036, 2.936, -10.421], [-4.124, 5.712, -10.272], [-2.478, 7.368, -9.811], [-4.452, 8.884, -9.17], [-9.637, 10.164, -9.226], [-1.133, 5.571, -8.933], [1.626, 2.066, -8.848], [1.358, 5.836, -8.717], [-3.832, 11.053, -8.61], [-1.904, 9.494, -8.575], [-9.708, 11.701, -7.501], [-5.656, 7.797, -7.46], [1.886, 3.922, -7.484], [-1.883, 3.876, -7.424], [-5.801, 11.995, -7.786], [-1.939, 7.533, -7.406], [-7.74, 7.719, -6.168], [-7.661, 11.581, -6.255], [-3.831, 3.862, -6.116], [-3.818, 7.657, -6.037], [-11.575, 11.543, -6.115], [0.013, 3.822, -6.074], [-7.693, 9.616, -4.76], [-7.693, 13.462, -4.76], [-3.846, 5.77, -4.76], [-3.846, 9.616, -4.76], [0.0, 1.923, -4.76], [0.0, 5.77, -4.76], [-5.77, 5.77, -3.4], [-5.77, 9.616, -3.4], [-1.923, 1.923, -3.4], [-1.923, 5.77, -3.4], [-9.616, 9.616, -3.4], [-9.616, 13.462, -3.4], [-5.77, 7.693, -2.04], [-5.77, 11.539, -2.04], [-1.923, 3.846, -2.04], [-1.923, 7.693, -2.04], [-9.616, 11.539, -2.04], [1.923, 3.846, -2.04], [-3.846, 3.846, -0.68], [-3.846, 7.693, -0.68], [-11.539, 11.539, -0.68], [0.0, 3.846, -0.68], [-7.693, 7.693, -0.68], [-7.693, 11.539, -0.68], [-3.846, 5.77, 0.68], [-3.846, 9.616, 0.68], [0.0, 1.923, 0.68], [0.0, 5.77, 0.68], [-7.693, 9.616, 0.68], [-7.693, 13.462, 0.68], [-1.923, 1.923, 2.04], [-1.923, 5.77, 2.04], [-9.616, 9.616, 2.04], [-9.616, 13.462, 2.04], [-5.77, 5.77, 2.04], [-5.77, 9.616, 2.04], [-1.923, 3.846, 3.4], [-1.923, 7.693, 3.4], [-9.616, 11.539, 3.4], [1.923, 3.846, 3.4], [-5.77, 7.693, 3.4], [-5.77, 11.539, 3.4], [-11.539, 11.539, 4.76], [0.0, 3.846, 4.76], [-7.693, 7.693, 4.76], [-7.693, 11.539, 4.76], [-3.846, 3.846, 4.76], [-3.846, 7.693, 4.76], [0.043, 1.914, 6.063], [-0.029, 5.759, 6.118], [-7.769, 9.618, 6.129], [-7.583, 13.46, 6.076], [-3.828, 5.785, 6.132], [-3.872, 9.631, 6.231], [2.019, 1.797, 7.294], [-5.782, 13.347, 7.595], [-5.935, 9.737, 7.542], [-1.895, 1.854, 7.38], [-1.842, 9.582, 7.572], [-1.922, 5.866, 7.589], [2.245, 3.705, 8.544], [-5.964, 7.734, 8.821], [-2.05, 3.811, 8.697], [-6.555, 11.546, 9.052], [-1.742, 7.759, 9.146], [-8.956, 12.04, 9.18], [0.179, 6.232, 9.548], [0.124, 3.726, 9.498], [-9.671, 9.928, 9.972], [-3.37, 10.676, 10.559], [-4.949, 8.914, 10.596], [2.166, 2.905, 10.772], [-1.026, 6.741, 11.37], [-7.617, 13.074, 11.366], [0.838, 4.777, 11.489], [-5.606, 11.197, 11.294], [-2.723, 8.414, 11.33], [-4.526, 6.335, 11.687], [-10.525, 12.097, 11.666], [-7.61, 9.436, 11.621], [-1.835, 3.559, 11.67], [-3.177, 10.769, 12.929], [-5.114, 8.81, 12.956], [2.536, 4.998, 13.002], [0.551, 3.014, 13.073], [-6.038, 13.598, 13.01], [-2.285, 5.931, 13.083], [-0.32, 7.936, 13.156], [-8.007, 11.632, 13.101], [-4.689, 6.467, 14.382], [-10.411, 12.134, 14.362], [-7.482, 9.253, 14.38], [-8.527, 14.093, 14.412], [-1.798, 3.53, 14.401], [-5.579, 11.197, 14.436], [0.135, 5.444, 14.488], [-2.761, 8.379, 14.464], [-2.263, 5.944, 15.85], [-5.132, 8.821, 15.826], [-8.015, 11.694, 15.825], [0.627, 3.039, 15.813], [-0.347, 7.855, 15.878], [-3.2, 10.748, 15.828], [-6.1, 13.608, 15.801], [2.552, 4.955, 15.807], [-4.655, 6.41, 17.223], [-7.547, 9.301, 17.192], [-10.429, 12.167, 17.199], [-1.779, 3.526, 17.226], [-2.734, 8.334, 17.22], [-5.62, 11.22, 17.187], [-8.514, 14.103, 17.185], [0.152, 5.444, 17.216], [-0.319, 7.857, 18.636], [-3.199, 10.745, 18.59], [-6.108, 13.632, 18.572], [2.552, 4.961, 18.583], [-2.249, 5.933, 18.587], [-5.134, 8.814, 18.581], [-8.03, 11.702, 18.564], [0.616, 3.025, 18.618]]}}], "notes_on_the_results": {"notes": ["in all of its cells the two crystals have mixed, so the interface isn't abrupt: the barrier there is that of the mixed layer found, and not of the contact's own crystal and face, and the interface energy includes the heat of that reaction, as far as this thin cell and short search let it go", "the search could add or remove atoms at the chemical potentials given, as if from a reservoir, and the interface energy includes what that gained; had the two crystals been their only source, with pure elements left over, the same cells would give 0.31 J/m², or less if those elements reacted in turn"]}, "run_times": ["structure search with the learned potential PET-MAD, 4 runs (136 to 171 atoms): 814 to 1,199 s each on 16 vCPUs (AMD EPYC).", "r²SCAN relaxation in our DFT code, 3 runs (161 to 171 atoms): 153 to 925 s each on 16 vCPUs (AMD EPYC).", "r²SCAN single point in our DFT code (161 atoms): 738 s on 16 vCPUs (AMD EPYC).", "r²SCAN single point in our DFT code, 2 runs (169 to 171 atoms): 130 to 164 s each on 16 vCPUs (AMD EPYC)."]}